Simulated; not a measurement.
{"series": "Capture at the levels of Fe_Si in α-quartz SiO₂", "what_changes": "the charge", "about": "These values are gathered from the members' own records, and the series may have further members that aren't given here. A pair of members is compared in the methods that have both. The methods disagree on it if two put it in opposite orders, each by more than any stated margin, and it's otherwise too close to tell if one is within that margin. Signs are counted likewise. A percentage is null where the mean size is within the margin. Agreement between methods doesn't show that they're right.", "quantities": [{"quantity": "the level above the valence band, in eV", "methods_and_checks": ["DFT, in supercells of 120 to 224 sites, with the screened hybrid HSE06, r²SCAN with 1/ε∞ of exact exchange (DD-r²SCAN), the middle-range hybrid HISS and plain r²SCAN. Each has its own band edges and its own curves, along the line between the two charges' minima. A small v is a vacancy. HSE06's levels passed their lab check, missing 55 measured ones, mostly in Si, Ge and GaN, by 0.13 eV on average (10% of the gap), while HISS's and r²SCAN's failed it. HSE06's differences within a host missed by 0.14 eV, nearly their own mean size, its only three in oxides were about 0.4 eV too shallow, and no gate oxide or silicon nitride was checked."], "members": [{"member": "(+1/0)", "note": "Its own record has further notes.", "HSE06": 0.53, "HISS": 0.72, "r²SCAN": 0.38}, {"member": "(0/-1)", "note": "Its own record has further notes.", "HSE06": 2.33, "DD-r²SCAN": 2.99, "HISS": 2.58, "r²SCAN": 2.11}, {"member": "(-1/-2)", "note": "Its own record has further notes.", "HSE06": 7.04, "DD-r²SCAN": 8.95, "HISS": 7.51, "r²SCAN": 6.46}], "agreement": {"margin": 0.03, "all methods": {"on_each_member's_sign": {"agree": 3, "disagree": 0}, "on_each_pair's_order": {"agree": 3, "disagree": 0}}, "HISS against HSE06": {"on_each_member's_sign": {"agree": 3, "disagree": 0}, "on_each_pair's_order": {"agree": 3, "disagree": 0}, "mean_difference": 0.303, "mean_absolute_difference_as_percent_of_the_mean_size": 9.2, "mean_absolute_difference_in_changes_between_members_as_percent_of_their_mean_size": 4.3}, "r²SCAN against HSE06": {"on_each_member's_sign": {"agree": 3, "disagree": 0}, "on_each_pair's_order": {"agree": 3, "disagree": 0}, "mean_difference": -0.317, "mean_absolute_difference_as_percent_of_the_mean_size": 9.6, "mean_absolute_difference_in_changes_between_members_as_percent_of_their_mean_size": 6.6}, "DD-r²SCAN against HSE06": {"on_each_member's_sign": {"disagree": 0}, "on_each_pair's_order": {"disagree": 0}, "mean_difference": 1.28, "mean_absolute_difference_as_percent_of_the_mean_size": 27.4, "mean_absolute_difference_in_changes_between_members_as_percent_of_their_mean_size": 26.5}}}, {"quantity": "the mean of the two charges' relaxation energies, in eV", "methods_and_checks": ["DFT, in supercells of 120 to 224 sites, with the screened hybrid HSE06, r²SCAN with 1/ε∞ of exact exchange (DD-r²SCAN), the middle-range hybrid HISS and plain r²SCAN. Each has its own band edges and its own curves, along the line between the two charges' minima. A small v is a vacancy. These missed their lab check: 20 in HSE06, mostly in GaN, were too large by 0.17 eV on average (53% of their mean), as an offset and not a factor, though changes within a host were good to 28%."], "members": [{"member": "(+1/0)", "note": "Its own record has further notes. HSE06's and r²SCAN's rest on an extended curve.", "HSE06": 1.08, "HISS": 1.17, "r²SCAN": 0.99}, {"member": "(0/-1)", "note": "Its own record has further notes.", "HSE06": 1.27, "DD-r²SCAN": 1.23, "HISS": 1.39, "r²SCAN": 1.18}, {"member": "(-1/-2)", "note": "Its own record has further notes.", "HSE06": 1.19, "DD-r²SCAN": 1.29, "HISS": 1.26, "r²SCAN": 1.08}], "agreement": {"margin": 0.03, "all methods": {"on_each_member's_sign": {"agree": 3, "disagree": 0}}, "HISS against HSE06": {"on_each_member's_sign": {"agree": 3, "disagree": 0}, "on_each_pair's_order": {"agree": 3, "disagree": 0}, "mean_difference": 0.0933, "mean_absolute_difference_as_percent_of_the_mean_size": 7.9, "mean_absolute_difference_in_changes_between_members_as_percent_of_their_mean_size": 26.3}, "r²SCAN against HSE06": {"on_each_member's_sign": {"agree": 3, "disagree": 0}, "on_each_pair's_order": {"agree": 3, "disagree": 0}, "mean_difference": -0.0967, "mean_absolute_difference_as_percent_of_the_mean_size": 8.2, "mean_absolute_difference_in_changes_between_members_as_percent_of_their_mean_size": 10.5}, "DD-r²SCAN against HSE06": {"on_each_member's_sign": {"disagree": 0}, "on_each_pair's_order": {"agree": 0}, "mean_difference": 0.03, "mean_absolute_difference_as_percent_of_the_mean_size": 5.7, "mean_absolute_difference_in_changes_between_members_as_percent_of_their_mean_size": 175.0}}}, {"quantity": "the classical barrier to capturing an electron, in eV, where the level is in the gap and the curves give one under 2.5", "methods_and_checks": ["DFT, in supercells of 120 to 224 sites, with the screened hybrid HSE06, r²SCAN with 1/ε∞ of exact exchange (DD-r²SCAN), the middle-range hybrid HISS and plain r²SCAN. Each has its own band edges and its own curves, along the line between the two charges' minima. A small v is a vacancy. These missed their lab check: half of 16 in HSE06 were 0.12 to 2.3 eV where the measured activation energy is under 0.09, so a high one doesn't show that the real capture is slow."], "members": [{"member": "(+1/0)", "note": "Its own record has further notes. HSE06's is over 2.5."}, {"member": "(0/-1)", "note": "Its own record has further notes. HSE06's is over 2.5."}, {"member": "(-1/-2)", "note": "Its own record has further notes.", "HSE06": 0.03, "DD-r²SCAN": 0.03, "HISS": 0.01}]}, {"quantity": "the classical barrier to capturing a hole, in eV, where the level is in the gap and the curves give one under 2.5", "methods_and_checks": ["DFT, in supercells of 120 to 224 sites, with the screened hybrid HSE06, r²SCAN with 1/ε∞ of exact exchange (DD-r²SCAN), the middle-range hybrid HISS and plain r²SCAN. Each has its own band edges and its own curves, along the line between the two charges' minima. A small v is a vacancy. These missed their lab check: half of 16 in HSE06 were 0.12 to 2.3 eV where the measured activation energy is under 0.09, so a high one doesn't show that the real capture is slow."], "members": [{"member": "(+1/0)", "note": "Its own record has further notes. HSE06's and r²SCAN's rest on an extended curve.", "HSE06": 0.06, "HISS": 0.03, "r²SCAN": 0.08}, {"member": "(0/-1)", "note": "Its own record has further notes. HSE06's, DD-r²SCAN's, HISS's and r²SCAN's rest on an extended curve."}, {"member": "(-1/-2)", "note": "Its own record has further notes. HSE06's is over 2.5."}]}]}